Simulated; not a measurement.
{"formula": "YZrAs", "space_group": "P4/nmm", "property": "electric field gradients and quadrupole couplings", "method": {"name": "r²SCAN", "program": "dft", "known_error": "In our tests on 74 crystals, none a known magnet or with a U, 83 quadrupole couplings lay typically 10% from the measured ones, but small ones can be far off, and in four salts with nearly degenerate d orbitals Fe's Mössbauer splittings were mostly 1.6 to 3 times too large."}, "notes": ["The gradients are for atoms at rest. Vzz is the tensor's principal value of largest size. A coupling is the size of eQVzz/h, for the isotope's tabulated quadrupole moment Q (Stone, IAEA, INDC(NDS)-0833, 2021).", "The gradients are those of the magnetic state, whose order, uneven filling of the orbitals or slight distortion can give a site a gradient or an asymmetry that the structure's symmetry forbids. Where it makes a site's atoms differ, the largest is given. An NQR line leaves out the hyperfine field of that order, which would split it.", "The remaining notes are on the crystal's structure and ground state.", "r²SCAN can give a metal moments that are too large, or that the real one lacks, and can choose the wrong order."], "caution": "Some of these results are doubtful; see the notes after them.", "structure": {"origin_choice": 2, "cell": {"a": 4.112, "c": 7.961}, "sites": [["Y", "2c", 0.25, 0.25, 0.3586], ["Zr", "2a", 0.75, 0.25, 0], ["As", "2c", 0.25, 0.25, 0.7431]], "relaxed_in": "r²SCAN", "starting_structure": "a calculated one from the Alexandria database"}, "values": {"sites": {"Y": {"Vzz_1e21_V_per_m2": -5.03, "asymmetry": 0.0}, "Zr": {"Vzz_1e21_V_per_m2": 1.33, "asymmetry": 0.0, "isotope": "91Zr", "quadrupole_coupling_size_MHz": 5.66, "highest_NQR_line_MHz": 1.7}, "As": {"Vzz_1e21_V_per_m2": 0.18, "asymmetry": 0.0, "Vzz_axis": "along c (towards a neighbouring Y)", "isotope": "75As", "quadrupole_coupling_size_MHz": 1.34, "highest_NQR_line_MHz": 0.668}}}, "ground_state": {"method": "r²SCAN", "program": "dft", "energy_above_hull_meV_per_atom": 73, "magnetic_order": "ferromagnetic"}, "notes_on_the_results": {"notes": ["At As, a coarser mesh of k-points changes the gradient by 6%.", "By Löwdin's projections, As's p orbital along the axis of Vzz holds 1.32 electrons, and the two across it 1.31 each on average. These counts move charge from anions to cations, so they compare only between sites with like neighbours, and to about 0.03 electron. In our tests an imbalance of under 0.2 electron followed the gradient poorly.", "At Y and Zr, a coarser mesh of k-points may change the gradient by up to a quarter, or by 0.04 × 10²¹ V/m² where it is small."]}, "run_times": {"this_property": ["r²SCAN single point with electric field gradients, 2 runs (6 atoms, spin-polarised): 51 s (1,352 k-points) and 79 s (2,744 k-points) on 16 vCPUs (Intel Xeon).", "r²SCAN single point (6 atoms, 648 k-points, spin-polarised): 79 s on 4 vCPUs (Intel Xeon).", "Together these used 40 vCPU-minutes."]}}